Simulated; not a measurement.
{"material": "amorphous SiO₂/largely crystalline HfO₂ with an oxide layer of 75% Mg and 25% Zr", "family": "dipole layers between amorphous silica and largely crystalline hafnia", "design": {"dopant": "Zr", "codopant": "Mg", "share": 75}, "added_cations_1e14_per_cm2": {"Mg": 5.44, "Zr": 1.81}, "method": "Learned potentials made this structure. NEP89 quenched the two films, and PET-MAD relaxed them, and then, with every mass set to 25 u, melted the middle of the stack at 5000 K, held it at 3200 K for 4.5 ps, cooled it to 1400 K in 9 ps and then to 100 K, and relaxed it. r²SCAN at 500 eV (PAW, Γ point, dipole correction) then relaxed it for up to 12 steps, towards 0.12 eV/Å. Atoms tagged 0 stayed where the potentials put them, and those tagged 2 moved as one body. The undoped stacks' and crystalline oxides' values were calculated beforehand in the DFT code, with the same PAW files. A threshold shift is the vacuum step of a blank, which is the same stack with a layer of HfO₂, less this stack's.", "check_against_measurements": "This method missed its check: for six elements, differences between mean shifts were 0.32 V off, where 0.25 was allowed and predicting no change gives 0.44. That supports a large change's direction, and not its size. The other quantities are unchecked. No measured shift was compared for Zr.", "limits": "There is no silicon channel, gate metal or fixed charge, and the layer was put at the interface by hand. The potentials have no explicit long-range electrostatics. PET-MAD's energies favour large dipoles more than r²SCAN's do, so it probably exaggerates differences between layers. The slab's free faces can set its gap. The melt's height is fixed by an assumed volume for each oxide, which the added thickness mostly repeats.", "note": "This is one small glass. Its step scatters from glass to glass by 0.6 to 1.2 V, depending on the layer, so only the mean of many is a prediction. A state's shares are as the DFT code divides it among the atoms, and another division would give other shares.", "zero_of_the_shifts": "The blank only adds HfO₂ to HfO₂, which should shift nothing, yet its vacuum step lies 0.26 ± 0.05 V from that of the stack with no layer, for an unknown cause. So the zero of these shifts is unsure by about that much, and those from the blank were mostly more negative than the measured ones. This layer's mean shift is negative from the blank and positive from the stack with no layer, so the calculation doesn't show which way it moves a threshold.", "threshold_shift_of_all_cells_V": {"mean": -0.155, "standard_error": 0.074, "cells": 128, "mean_from_the_stack_with_no_layer": 0.11}, "r2SCAN": {"vacuum_step_hafnia_less_silica_eV": 0.123, "slab_gap_eV": 3.707, "highest_filled_state_shares": {"O": 0.95, "Si": 0.0, "Hf": 0.05, "Mg": 0.0, "Zr": 0.0}, "lowest_empty_state_shares": {"O": 0.66, "Si": 0.27, "Hf": 0.01, "Mg": 0.04, "Zr": 0.02}, "threshold_shift_V": -1.121, "largest_force_left_eV_per_angstrom": 0.921, "dopants": {"Mg": {"effective_coordination_number": 4.03, "oxygen_bond_angstrom": 1.997, "share_of_its_oxygens_on_Si": 0.42, "share_of_its_oxygens_on_Hf": 0.58}, "Zr": {"effective_coordination_number": 5.41, "oxygen_bond_angstrom": 2.07, "share_of_its_oxygens_on_Si": 0.08, "share_of_its_oxygens_on_Hf": 0.75}}, "Si_O_Si_bridges": 45, "oxygens_on_one_Si": 6, "O_O_bonds": 0}, "structure_from_the_learned_potentials": {"cell_angstrom": [10.5, 10.5, 29.0], "elements": "O O Si Si Si Si O Si O O O Si O O O O O O O O Si Si Si Si O O O O O O O Si O O O O O O Si O Si O O O Si Si Si Si O O Si Si Si O O O Si O O O O O O Si Si Si O O O O O O Hf O O O Hf O Hf O O Hf Hf O Hf O O O O Hf O Hf Hf O O O O O O O O O O O O O O O O Hf O O Hf Hf O Hf O O O O Hf Hf Hf O Hf Hf Hf Hf O O O O O O Hf O O O O Hf Hf O O Hf O O O O O Mg O O Mg Mg Zr Zr O O Mg Mg O Mg", "tags": "010000111110011101010010010000100010011011011011111011111011000100110000112111222221222122211122112221212111111212222112121212211211222112112121111111111111111111", "positions_angstrom": [[1.488, 1.186, 7.278], [3.3, 1.461, 9.959], [5.208, 3.607, 6.622], [2.001, 6.512, 8.843], [0.108, 1.765, 7.973], [2.524, 10.424, 7.052], [8.451, 2.785, 11.646], [9.71, 0.257, 14.471], [0.562, 1.86, 9.558], [2.218, 3.262, 11.313], [6.193, 1.405, 12.473], [10.142, 4.735, 8.273], [2.964, 9.984, 8.571], [8.546, 0.905, 13.5], [4.824, 10.199, 10.858], [6.29, 6.554, 12.56], [0.076, 7.246, 5.479], [7.119, 4.346, 13.821], [6.92, 10.474, 6.491], [3.901, 0.317, 13.43], [5.449, 0.636, 6.825], [6.545, 5.991, 6.764], [3.362, 4.448, 11.666], [3.738, 6.014, 6.487], [5.057, 3.62, 8.239], [6.762, 4.139, 10.348], [7.717, 6.801, 6.008], [5.443, 2.107, 6.145], [2.614, 6.814, 5.655], [1.752, 9.341, 6.12], [2.262, 7.404, 10.097], [5.653, 4.68, 9.302], [9.348, 0.839, 7.463], [1.266, 7.563, 7.847], [7.176, 8.285, 10.839], [9.539, 5.99, 7.452], [3.376, 6.123, 8.072], [0.085, 9.767, 13.409], [8.291, 4.234, 10.881], [9.103, 8.836, 6.594], [5.128, 0.073, 12.43], [9.865, 9.163, 10.831], [10.342, 3.314, 7.492], [1.339, 0.562, 11.592], [7.859, 1.375, 12.128], [9.23, 7.217, 6.408], [1.853, 1.824, 10.586], [5.959, 7.96, 11.909], [4.358, 4.819, 10.39], [9.222, 4.408, 9.581], [0.584, 9.594, 11.855], [4.172, 0.146, 9.45], [2.814, 7.369, 11.59], [7.945, 0.339, 10.91], [8.545, 5.433, 11.955], [7.951, 6.69, 14.541], [7.551, 5.783, 13.245], [7.96, 9.428, 8.688], [1.829, 8.551, 12.194], [4.377, 7.78, 11.533], [6.523, 4.466, 6.196], [3.907, 4.44, 6.059], [3.986, 0.092, 6.305], [8.262, 9.378, 10.297], [1.427, 7.761, 6.23], [8.323, 10.082, 7.261], [4.126, 4.062, 13.055], [6.004, 9.271, 12.907], [5.176, 6.732, 6.297], [1.083, 5.178, 8.883], [6.45, 5.825, 8.415], [5.37, 0.556, 8.444], [7.532, 1.782, 19.394], [4.282, 0.55, 17.731], [7.552, 4.22, 21.699], [0.562, 8.413, 17.736], [5.909, 9.57, 18.179], [2.324, 5.619, 19.866], [7.553, 8.001, 23.078], [0.558, 6.754, 21.496], [4.053, 4.226, 21.708], [5.803, 5.336, 21.982], [4.051, 8.004, 23.084], [9.262, 5.643, 19.84], [5.803, 0.092, 21.991], [0.553, 4.225, 21.708], [9.302, 1.455, 23.471], [5.76, 0.312, 19.838], [2.302, 1.46, 23.478], [4.052, 2.756, 23.102], [5.803, 1.457, 23.468], [0.534, 7.004, 19.351], [7.603, 6.958, 19.305], [0.574, 5.593, 17.962], [2.303, 9.152, 23.515], [2.303, 3.904, 23.521], [7.617, 5.669, 17.758], [2.361, 0.322, 19.734], [9.299, 3.9, 23.52], [0.556, 9.479, 21.698], [4.045, 1.506, 21.515], [3.904, 5.716, 17.839], [2.301, 6.709, 23.462], [5.723, 9.482, 15.871], [7.551, 1.502, 21.513], [5.795, 5.609, 19.788], [0.544, 0.39, 17.839], [5.777, 2.859, 19.726], [4.858, 2.37, 15.082], [5.758, 4.334, 18.158], [9.344, 0.312, 19.81], [4.041, 6.755, 21.498], [2.195, 9.582, 18.076], [0.555, 8.002, 23.083], [5.805, 9.148, 23.51], [2.303, 0.098, 21.996], [7.553, 9.475, 21.692], [4.03, 8.469, 17.786], [5.675, 4.744, 16.129], [4.051, 9.479, 21.698], [3.937, 4.768, 15.166], [0.552, 2.755, 23.103], [4.067, 1.802, 19.419], [9.304, 6.705, 23.45], [0.558, 1.73, 19.38], [9.303, 5.336, 21.982], [2.302, 5.342, 21.987], [4.01, 7.0, 19.364], [9.273, 8.164, 19.489], [5.806, 3.902, 23.521], [9.321, 2.832, 19.594], [0.608, 3.048, 17.793], [5.801, 6.708, 23.449], [0.554, 1.507, 21.516], [7.553, 2.753, 23.099], [2.287, 2.875, 19.662], [7.548, 0.362, 17.937], [9.301, 9.145, 23.508], [9.341, 4.105, 16.084], [9.334, 9.655, 18.067], [9.304, 0.092, 21.991], [5.857, 8.094, 19.529], [7.551, 6.748, 21.494], [2.286, 4.335, 18.161], [7.442, 3.174, 17.9], [3.733, 6.627, 14.844], [2.781, 9.912, 15.773], [4.056, 3.196, 17.911], [2.258, 4.094, 15.977], [7.619, 4.96, 15.745], [7.591, 8.365, 17.582], [0.403, 1.305, 14.833], [5.745, 3.066, 13.532], [4.013, 8.167, 15.849], [9.323, 4.295, 18.09], [4.5, 0.611, 15.718], [2.575, 5.842, 12.068], [2.28, 8.147, 19.554], [7.591, 8.44, 15.562], [1.941, 0.083, 14.112], [9.063, 9.846, 15.629], [0.488, 3.107, 15.811]]}, "structure_after_r2SCAN": {"cell_angstrom": [10.5, 10.5, 29.0], "elements": "O O Si Si Si Si O Si O O O Si O O O O O O O O Si Si Si Si O O O O O O O Si O O O O O O Si O Si O O O Si Si Si Si O O Si Si Si O O O Si O O O O O O Si Si Si O O O O O O Hf O O O Hf O Hf O O Hf Hf O Hf O O O O Hf O Hf Hf O O O O O O O O O O O O O O O O Hf O O Hf Hf O Hf O O O O Hf Hf Hf O Hf Hf Hf Hf O O O O O O Hf O O O O Hf Hf O O Hf O O O O O Mg O O Mg Mg Zr Zr O O Mg Mg O Mg", "tags": "010000111110011101010010010000100010011011011011111011111011000100110000112111222221222122211122112221212111111212222112121212211211222112112121111111111111111111", "positions_angstrom": [[1.488, 1.186, 7.278], [3.316, 1.462, 9.947], [5.208, 3.607, 6.622], [2.001, 6.512, 8.843], [0.108, 1.765, 7.973], [2.524, 10.424, 7.052], [8.546, 2.76, 11.537], [9.706, 0.14, 14.288], [0.57, 1.851, 9.549], [2.22, 3.194, 11.337], [6.233, 1.442, 12.296], [10.142, 4.735, 8.273], [2.964, 9.984, 8.571], [8.537, 0.929, 13.46], [4.84, 10.161, 10.815], [6.316, 6.558, 12.474], [0.076, 7.246, 5.479], [7.303, 4.316, 13.496], [6.92, 10.474, 6.491], [3.936, 0.369, 13.32], [5.449, 0.636, 6.825], [6.545, 5.991, 6.764], [3.394, 4.364, 11.675], [3.738, 6.014, 6.487], [5.057, 3.62, 8.239], [6.766, 4.11, 10.318], [7.717, 6.801, 6.008], [5.443, 2.107, 6.145], [2.614, 6.814, 5.655], [1.752, 9.341, 6.12], [2.25, 7.373, 10.118], [5.653, 4.68, 9.302], [9.348, 0.839, 7.463], [1.266, 7.563, 7.847], [7.193, 8.272, 10.793], [9.539, 5.99, 7.452], [3.376, 6.123, 8.072], [-0.076, 9.615, 13.182], [8.302, 4.205, 10.816], [9.103, 8.836, 6.594], [5.198, 0.128, 12.346], [9.929, 9.024, 10.641], [10.342, 3.314, 7.492], [1.365, 0.447, 11.493], [7.893, 1.39, 12.064], [9.23, 7.217, 6.408], [1.858, 1.779, 10.575], [5.961, 7.971, 11.847], [4.363, 4.787, 10.386], [9.188, 4.349, 9.495], [0.59, 9.482, 11.716], [4.172, 0.146, 9.45], [2.84, 7.297, 11.612], [8.091, 0.286, 10.918], [8.622, 5.516, 11.724], [8.078, 6.643, 14.327], [7.644, 5.798, 13.019], [7.96, 9.428, 8.688], [1.854, 8.5, 12.206], [4.386, 7.749, 11.48], [6.523, 4.466, 6.196], [3.907, 4.44, 6.059], [3.986, 0.092, 6.305], [8.312, 9.333, 10.268], [1.427, 7.761, 6.23], [8.323, 10.082, 7.261], [4.162, 3.956, 13.05], [6.028, 9.293, 12.834], [5.176, 6.732, 6.297], [1.083, 5.178, 8.883], [6.45, 5.825, 8.415], [5.37, 0.556, 8.444], [7.599, 1.441, 19.014], [4.347, 0.26, 17.442], [7.593, 3.871, 21.293], [0.587, 8.096, 17.36], [5.937, 9.245, 17.886], [2.431, 5.268, 19.432], [7.594, 7.652, 22.672], [0.598, 6.405, 21.09], [4.093, 3.876, 21.302], [5.844, 4.987, 21.576], [4.091, 7.654, 22.677], [9.278, 5.305, 19.43], [5.844, -0.257, 21.584], [0.593, 3.876, 21.302], [9.343, 1.106, 23.064], [5.815, 0.007, 19.489], [2.342, 1.11, 23.072], [4.093, 2.406, 22.696], [5.843, 1.108, 23.062], [0.563, 6.703, 18.961], [7.634, 6.635, 18.923], [0.604, 5.283, 17.584], [2.343, 8.803, 23.108], [2.343, 3.555, 23.115], [7.615, 5.337, 17.366], [2.397, 0.013, 19.348], [9.34, 3.551, 23.114], [0.596, 9.13, 21.292], [4.086, 1.157, 21.109], [3.783, 5.528, 17.192], [2.342, 6.36, 23.055], [5.753, 9.19, 15.62], [7.592, 1.153, 21.107], [5.755, 5.248, 19.294], [0.571, 0.075, 17.47], [5.845, 2.54, 19.284], [5.767, 1.805, 15.022], [5.883, 3.94, 17.71], [9.38, -0.001, 19.427], [4.081, 6.406, 21.091], [2.214, 9.276, 17.697], [0.595, 7.653, 22.676], [5.845, 8.799, 23.104], [2.343, -0.251, 21.589], [7.593, 9.126, 21.285], [4.086, 8.176, 17.478], [5.705, 4.43, 15.604], [4.092, 9.13, 21.292], [3.845, 4.927, 15.098], [0.593, 2.406, 22.696], [4.1, 1.517, 19.049], [9.344, 6.356, 23.044], [0.598, 1.406, 18.993], [9.343, 4.986, 21.576], [2.343, 4.993, 21.58], [4.03, 6.659, 18.942], [9.308, 7.831, 19.128], [5.846, 3.552, 23.114], [9.373, 2.516, 19.214], [0.638, 2.737, 17.381], [5.841, 6.359, 23.042], [0.595, 1.158, 21.109], [7.593, 2.404, 22.692], [2.315, 2.56, 19.259], [7.573, 0.027, 17.589], [9.342, 8.796, 23.102], [9.394, 3.91, 15.706], [9.372, 9.337, 17.716], [9.345, -0.257, 21.585], [5.887, 7.744, 19.206], [7.592, 6.399, 21.088], [2.278, 4.006, 17.758], [7.54, 2.821, 17.486], [3.687, 6.674, 14.362], [2.784, 9.631, 15.551], [4.092, 2.942, 17.499], [2.257, 3.862, 15.551], [7.735, 4.85, 15.408], [7.621, 8.041, 17.261], [0.475, 1.1, 14.591], [5.841, 3.15, 13.712], [4.045, 8.043, 15.535], [9.376, 3.978, 17.713], [4.653, 0.376, 15.46], [2.581, 5.754, 12.018], [2.31, 7.802, 19.17], [7.602, 8.311, 15.288], [1.976, -0.144, 13.939], [9.086, 9.678, 15.42], [0.52, 2.931, 15.388]]}, "run_times": ["melt and quench of 2 cells with the learned potential PET-MAD, 64 runs (162 atoms): 2,016 to 4,498 s each on 4 vCPUs (AMD EPYC, Intel Xeon).", "r²SCAN relaxation, 128 runs (162 atoms): 100 to 1,011 s each on 16 vCPUs (AMD EPYC, Intel Xeon).", "HSE06 single point, 4 runs (162 atoms): 415 to 846 s each on 16 vCPUs (AMD EPYC, Intel Xeon)."]}